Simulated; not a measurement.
{"formula": "ScMg2Sn2", "space_group": "Cmcm", "property": "Mössbauer parameters", "of": {"nucleus": "119Sn"}, "method": {"name": "r²SCAN", "program": "dft", "known_error": "In our tests its isomer shifts missed 27 measured ones by 0.12 mm/s on average, and its splittings were typically a quarter off, and too large for tin(II)."}, "notes": ["The parameters are for atoms at rest. Velocities are for the γ ray of 23.87 keV. The splitting has the sign of eQVzz, for the excited level's tabulated quadrupole moment Q of −132 mb (Stone, IAEA, INDC(NDS)-0833, 2021). A site's number counts its element's sites in the structure's order.", "The isomer shift is against CaSnO₃ or SnO₂, from the density at the nucleus by a straight line that is fitted to the measured shifts of 27 sites. How well it ranks similar crystals hasn't been tested.", "Spin–orbit coupling is left out, which can move the gradients at and beside Sn. In our tests it moved some heavy elements' by next to nothing, and Bi's in Bi₂Se₃ by over half."], "values": {"sites": {"Sn1": {"isomer_shift_mm_per_s": 2.09, "quadrupole_splitting_mm_per_s": -1.92, "Vzz_1e21_V_per_m2": 23.1, "asymmetry": 0.01, "Vzz_axis": "along b"}, "Sn2": {"isomer_shift_mm_per_s": 2.22, "quadrupole_splitting_mm_per_s": 0.79, "Vzz_1e21_V_per_m2": -9.55, "asymmetry": 0.05, "Vzz_axis": "along b"}}, "mean_isomer_shift_mm_per_s": 2.15}, "structure": {"cell": {"a": 4.331, "b": 24.293, "c": 4.324}, "sites": [["Sc", "4c", 0, 0.1544, 0.25], ["Mg", "4c", 0, 0.5483, 0.25], ["Mg", "4c", 0, 0.9523, 0.25], ["Sn", "4c", 0, 0.3684, 0.25], ["Sn", "4c", 0, 0.7495, 0.25]], "relaxed_in": "r²SCAN", "starting_structure": "a calculated one from the Alexandria database"}, "ground_state": {"method": "r²SCAN", "program": "dft", "energy_above_hull_meV_per_atom": 119, "magnetic_order": "none"}, "notes_on_the_results": {"notes": ["By Löwdin's projections, Sn1's valence shell holds 1.62 s and 3.53 p electrons, of which the p orbital along the axis of Vzz holds 1.02 electrons, and the two across it 1.26 each on average; Sn2's valence shell holds 1.50 s and 2.73 p electrons, of which the p orbital along the axis of Vzz holds 1.04 electrons, and the two across it 0.85 each on average. These counts move charge from anions to cations, so they compare only between sites with like neighbours, and to about 0.03 electron. In our tests such counts followed large changes of a gradient, but not always those of about 10%. In a few test crystals an s electron was worth about +3.6 mm/s of shift, and a p electron −0.4."]}, "run_times": {"this_property": ["r²SCAN single point with electric field gradients, 2 runs (10 atoms): 13 s (810 k-points) and 22 s (1,760 k-points) on 16 vCPUs (AMD EPYC).", "r²SCAN single point (10 atoms, 384 k-points): 36 s on 4 vCPUs (AMD EPYC).", "Together these used 12 vCPU-minutes."]}}